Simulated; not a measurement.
{"film": "amorphous In–Zn oxide (In:Zn = 1:1)", "defect": "one added H", "method": "Plane-wave PAW DFT in VASP 6.6.1, with the potentials In_d, Ga_d_GW, Zn, O and H, at 450 eV, in a periodic amorphous cell of about 72 metal atoms, made self-consistent at the one k-point (¼, ¼, ¼). Each run begins with a rough one in PBEsol, which in a charged cell gives a BRMIX warning, as it starts from neutral atoms. Every run is a single point at a structure that r²SCAN relaxed in our DFT code, in a cell that a learned potential had quenched. A defect's structure is a minimum from a search about one site. It needn't be the lowest there, nor its charge the stable one. The cell has one defect for about 100 O, and a uniform background cancels any charge. Its O are matched to the perfect film's by the least movement, which also names any vacant site, and a distance from the defect is from the nearest of that site and its H. r²SCAN and LAK are meta-GGAs, and HSE06 is a screened hybrid. A quadrupole coupling, as NMR sees it, is C_Q = eQV_zz/h, where V_zz is the largest principal value in size of the electric field gradient at the nucleus, with the atoms at rest and no spin. η is that tensor's asymmetry, from 0 to 1, and near 1 the sign of C_Q means little. Q is 2.85783 for ²H, −25.58 for ¹⁷O, 772 for ¹¹⁵In, 107 for ⁷¹Ga and 122 for ⁶⁷Zn, in mb (Pyykkö, Mol. Phys. 116, 1328, 2018), the last good to 8%. The cores are frozen, so their polarisation is left out. The atoms described are any H, any hydroxyl's O, the nearest metal to any H on metal and, where electrons are trapped, the nearby metal or pair of metals whose spheres gain most s electrons in r²SCAN. Beside an H, those must also match the metals that hold the electrons in our DFT code. If that leaves no O or no metal, the most changed one is added, which is that within 4 Å whose 1s level the defect moves most, up or down. In, Ga and Zn count as bonded to O within 2.65, 2.35 and 2.5 Å, and to H within 2.45, 2.2 and 2.25, and H to O within 1.3.", "film's_making": "The film is modelled by 7 cubic, periodic and stoichiometric cells of 162 atoms, with no surface and no hydrogen of their own. A learned potential cooled each from a melt, at 10 K/ps from 1,900 to 700 K, at no pressure. 5 more of this film's cells were dropped for beginning to crystallise. r²SCAN relaxed the cells to zero pressure, though a cube keeps a shear stress of about 1 GPa, and aged them: it put a vacancy (neutral, and +2) or a proton at each O, or a hydride beside each metal atom, relaxed, undid that and relaxed again, and kept any form that was over 0.04 eV lower with no O–O or metal–metal bond. A wider search can still find lower ones. A sputtered or ALD film isn't made so, and its structure may differ.", "known_errors": "Against PySCF's r²SCAN with all electrons in 11 small molecules, the gradients at In, Ga and Zn were on average 10 to 12% too small with the usual potentials, and 2 to 4% with semicore ones, which free the next s and p shells. With either they were about 4% too small at O, and 3% too large at H. In four cells of amorphous InGaZnO₄, semicore potentials raised In's by 10%, Ga's by 9% and Zn's by 4%. No value here is corrected for that. In five defects' cells with the usual potentials, a cutoff of 600 eV or four k-points moved an element's in r²SCAN by under 1% on average. No larger cell was tried, and no second code has repeated a film.", "lab_check": "Against seven measured couplings of Zn, Ga and O in crystalline oxides and hydroxides, r²SCAN's median miss was 20%, which misses our bar of 15%, LAK's 20% and HSE06's 18%. r²SCAN's were 20 to 26% too small at three Ga, 43% at the one Zn, and up to 17% too large at three O. With semicore potentials, which we tried afterwards, its median miss was 18%. We found none at In or H, or in a film.", "series": "Quadrupole couplings: added H atoms in amorphous In–Zn oxide (In:Zn = 1:1)", "cell": {"name": "cell 1, site 97", "atoms_with_no_defect": "In36 Zn36 O90", "side_Å": 12.82, "film's_density_g/cm³": 6.32}, "charge": "−1", "hydrogen_is": "H on metal", "atoms_within_4_Å_of_the_defect_or_described_below,_by_their_numbers_in_this_cell,_xyz_in_Å": "H 162: 0.00 0.00 0.00; Zn 57: -0.81 0.66 -1.26; Zn 37: 0.57 1.22 1.23; In 21: 0.69 -2.05 -1.45; O 90: 0.18 -2.56 0.52; O 97: 0.61 -0.28 -2.54; O 152: 2.20 1.48 -0.05; O 82: 0.53 -0.04 2.64; O 79: -1.41 2.05 1.04; O 92: -2.44 -0.75 1.13; In 20: -0.79 -1.54 2.20; O 103: -0.21 2.48 -1.72; O 161: -2.69 0.21 -1.54; Zn 43: -2.68 -1.67 -0.57; In 34: 1.95 1.37 -2.19; O 141: -1.44 -2.24 -2.02; In 24: -3.35 1.14 0.77; O 125: 1.15 3.01 1.96; In 25: -1.25 3.71 -0.24", "about_this_form": ["This form came from a search for H on metal, which usually isn't the lowest at this charge: in r²SCAN a hydroxyl beside a metal–metal bond is often lower.", "The film doesn't go back once this defect is undone, so its changes include a lasting rearrangement."], "nuclei": [{"nucleus": "²H of atom 162", "is": "an H on metal", "neighbours_(and_how_many_O_each_metal_has)": "Zn at 1.63 Å (3 O), Zn at 1.82 Å (4 O); nearest O at 2.62 and 2.63 Å", "C_Q_MHz": {"r²SCAN": 0.047, "LAK": 0.048, "HSE06": 0.049}, "η": {"r²SCAN": 0.61, "LAK": 0.62, "HSE06": 0.64}}, {"nucleus": "¹⁷O of atom 103", "is": "the most changed O within 4 Å", "neighbours_(and_how_many_O_each_metal_has)": "Zn at 1.91 Å (4 O), Zn at 1.97 Å (3 O), In at 2.18 Å (5 O), In at 2.48 Å (6 O)", "from_the_defect_Å": 3.02, "in_the_perfect_film": "Zn at 1.87 Å (4 O), Zn at 2.00 Å (4 O), In at 2.23 Å (5 O), In at 2.40 Å (6 O)", "moved_from_there_Å": 0.24, "in_the_perfect_film_in_r²SCAN": {"C_Q_MHz": -1.87, "η": 0.84}, "C_Q_MHz": {"r²SCAN": 2.37, "LAK": 2.23, "HSE06": 2.5}, "η": {"r²SCAN": 0.66, "LAK": 0.64, "HSE06": 0.68}}, {"nucleus": "⁶⁷Zn of atom 57", "is": "the nearest metal to an H on metal", "neighbours": "O at 1.96, 1.97 and 2.14 Å; H at 1.63 Å; nearest metal Zn at 2.90 Å", "from_the_defect_Å": 1.63, "in_the_perfect_film": "O at 1.95, 1.96, 2.00 and 2.04 Å; nearest metal Zn at 3.03 Å", "moved_from_there_Å": 0.24, "in_the_perfect_film_in_r²SCAN": {"C_Q_MHz": 25.4, "η": 0.34}, "C_Q_MHz": {"r²SCAN": 22.4, "LAK": 23.1, "HSE06": 23.1}, "η": {"r²SCAN": 0.27, "LAK": 0.29, "HSE06": 0.3}}], "other_atoms_within_4_Å": {"columns": "the atom (and its neighbours), its distance from the defect in Å, C_Q in MHz in the perfect film in r²SCAN, the same here in r²SCAN, LAK and HSE06, and η here in r²SCAN", "rows": ["Zn 37 (4 O and 1 H, was 4 O) 1.82 -21.1 -13.9 14.1 14.5 0.98", "In 21 (5 O) 2.61 185 -188 -189 -199 0.84", "O 90 (In3Zn) 2.62 -2.11 -1.95 -1.80 -2.10 0.52", "O 97 (In3Zn, was In2Zn) 2.63 3.47 -2.08 -1.89 -2.30 0.82", "O 152 (In2Zn2) 2.65 -1.38 0.91 0.84 0.90 0.81", "O 82 (InZn2) 2.70 3.89 3.89 3.41 4.21 0.16", "O 79 (In3Zn, was In2Zn2) 2.70 -2.25 2.16 2.09 2.19 0.55", "O 92 (In2Zn2) 2.79 2.80 2.77 2.61 2.90 0.39", "In 20 (6 O) 2.80 -69 89 88 95 0.92", "O 161 (In2Zn3) 3.11 1.30 1.60 1.50 1.73 0.73", "Zn 43 (4 O) 3.21 32.9 30.9 31.4 31.2 0.10", "In 34 (6 O) 3.24 179 257 255 269 0.88", "O 141 (In2Zn2) 3.34 2.61 2.30 2.18 2.39 0.02", "In 24 (6 O) 3.63 123 224 224 235 0.37", "O 125 (In2Zn, was In3Zn) 3.77 -2.46 -3.31 -3.04 -3.57 0.89", "In 25 (5 O) 3.92 -258 -219 -218 -233 0.28"]}, "run_times": ["r²SCAN ground state, with core levels and field gradients, in VASP, 2 runs (162 to 163 atoms): 546 to 652 s each on 16 vCPUs (Intel Xeon).", "LAK ground state, with core levels and field gradients, in VASP (163 atoms): 655 s on 16 vCPUs (Intel Xeon).", "HSE06 ground state, with core levels and field gradients, in VASP (163 atoms): 2,359 s on 16 vCPUs (Intel Xeon)."]}